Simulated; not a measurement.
{"formula": "Sr3AuSn3", "space_group": "C2/m", "property": "relaxed structure and formation energy", "method": {"name": "r²SCAN", "program": "dft", "known_error": "On alloys and other crystals with few anions or none in our tests, it missed measured formation enthalpies by 0.05 eV per atom and volumes by 1.5% on average. Its competing phases and elements may have used any of our builds. Put on one zero, their energies agreed within 0.13 meV per atom in nine of ten, but about one magnetic run in fifty ended in another state."}, "notes": ["A learned potential took the relaxation's first steps, and DFT finished it. No distortion of lower symmetry was looked for, except any that an order of spins or orbitals brings, so the crystal may be unstable against one.", "The values with spin–orbit coupling rest on a further run, with no atom moved. All the others leave it out.", "The hull is built from a list of measured and predicted phases of these elements, in the same method. Most of those were relaxed by a learned potential and then loosely by DFT, which in a few left the potential's cell as it was.", "In our tests the cohesive energies of 22 transition metals missed by 0.4 eV per atom on average, and a compound carries its elements' errors in proportion.", "The states at the Fermi level are averaged over about 0.1 eV.", "A label such as Sr1 counts that element's sites, in the structure's order.", "The formation energy is relative to fcc Sr (ferromagnetic in r²SCAN, unlike the real metal; the moments lower that metal by about 8 meV per Sr atom), fcc Au and grey Sn.", "Our list of phases has no other structure of this formula, so none was compared.", "r²SCAN puts grey tin, the reference for Sn, about 0.1 eV per atom too far below white tin, the metal (against the real difference in Mehl et al., arXiv:2010.07168). So a metal's formation energy can be about 0.1 eV too high for each Sn atom, as our fit to measured intermetallics also finds, with a wide scatter. That changes its energy above the hull only where elemental Sn is a competing phase."], "structure": {"cell": {"a": 11.806, "b": 4.917, "c": 16.062, "beta": 110.65}, "sites": [["Sr", "4i", 0.0453, 0, 0.3858], ["Sr", "4i", 0.0975, 0, 0.9203], ["Sr", "4i", 0.2477, 0, 0.2343], ["Au", "4i", 0.2437, 0, 0.611], ["Sn", "4i", 0.3652, 0, 0.4614], ["Sn", "4i", 0.3867, 0, 0.9232], ["Sn", "4i", 0.4591, 0, 0.7655]], "relaxed_in": "r²SCAN", "before_relaxation": {"source": "a calculated one from the Alexandria database", "space_group": "C2/m", "cell": {"a": 11.856, "b": 4.934, "c": 16.098, "beta": 110.38}, "sites": [["Sr", "4i", 0.0419, 0, 0.3848], ["Sr", "4i", 0.0977, 0, 0.9203], ["Sr", "4i", 0.2458, 0, 0.2337], ["Au", "4i", 0.2469, 0, 0.6111], ["Sn", "4i", 0.3642, 0, 0.4616], ["Sn", "4i", 0.3861, 0, 0.9234], ["Sn", "4i", 0.4621, 0, 0.7656]]}}, "values": {"formation_energy_eV_per_atom": -0.792, "energy_above_hull_meV_per_atom": 12, "cohesive_energy_eV_per_atom": 3.45, "band_gap_eV": 0.0, "states_at_fermi_level_per_eV_per_atom": 0.28, "unenhanced_sommerfeld_coefficient_mJ_per_K2_per_mol_of_atoms": 0.65, "density_g_per_cm3": 6.21, "volume_Å3_per_atom": 31.16, "magnetic_order": "none", "formation_energy_with_spin_orbit_eV_per_atom": -0.797, "band_gap_with_spin_orbit_eV": 0.0, "states_at_fermi_level_with_spin_orbit_per_eV_per_atom": 0.28, "dimensions_of_bonding": 3, "is_polar": false, "nearest_neighbours_Å": {"Au–Sn": 2.83, "Sn–Sn": 2.93, "Sr–Sn": 3.37}, "neighbours": {"Sr1": "7 Sn at 3.37 to 3.72 Å, 4 Au (1 at 3.43, 2 at 3.49 and 1 at 3.55 Å) and 4 Sr (1 at 3.97, 1 at 4.17 and 2 at 4.27 Å)", "Sr2": "7 Sn (1 at 3.40, 4 at 3.47 and 2 at 3.51 Å) and 6 Sr at 3.95 to 4.37 Å", "Sr3": "6 Sn at 3.41 to 3.48 Å, 2 Au at 3.47 Å and 6 Sr at 3.95 to 4.33 Å", "Au": "4 Sn (2 at 2.83, 1 at 2.86 and 1 at 3.20 Å) and 6 Sr at 3.43 to 3.55 Å", "Sn1": "3 Au (2 at 2.83 and 1 at 3.20 Å), 1 Sn at 2.98 Å and 6 Sr at 3.37 to 3.72 Å", "Sn2": "2 Sn at 2.93 and 2.95 Å (106° apart) and 7 Sr at 3.40 to 3.51 Å", "Sn3": "1 Au at 2.86 Å, 1 Sn at 2.95 Å (Au–Sn–Sn 108°) and 7 Sr (2 at 3.44, 1 at 3.46 and 4 at 3.47 Å)"}, "lowest_mixture_of_other_formulas": [{"formula": "SrSn", "space_group": "Cmcm", "share_of_atoms": 0.571, "formation_energy_eV_per_atom": -0.795, "structure_is_from": "the Materials Project"}, {"formula": "SrAuSn", "space_group": "Pnma", "share_of_atoms": 0.429, "formation_energy_eV_per_atom": -0.815, "structure_is_from": "the Materials Project"}], "energy_above_that_mixture_meV_per_atom": 12}, "notes_on_the_results": {"notes": ["The relaxed crystal is itself among the listed phases, one from Alexandria.", "No moments survive from a start with parallel spins.", "Its electrons could fill whole bands, but these overlap the next by at least 1.49 eV."]}, "run_times": {"relaxation_and_ground_state": ["The learned potential PET-MAD, first guess at the structure, which DFT may not use (14 atoms): 12 s on 4 vCPUs (Intel Xeon).", "r²SCAN single point (14 atoms, 25 k-points, spin-polarised): 21 s on 4 vCPUs (AMD EPYC).", "r²SCAN single point, 3 runs (14 atoms): from 7 s (98 k-points, light settings) to 18 s (225 k-points) on 16 vCPUs (AMD EPYC), summing to 39 s.", "r²SCAN relaxation (14 atoms, 120 k-points, 6 steps): 32 s on 16 vCPUs (AMD EPYC).", "r²SCAN single point with band energies (14 atoms, 120 k-points, bands at 168 k-points): 34 s on 16 vCPUs (AMD EPYC).", "r²SCAN single point with density of states (14 atoms, 54 k-points, 432-point k-mesh for the density of states): 19 s on 16 vCPUs (AMD EPYC).", "r²SCAN+SOC single point with density of states (14 atoms, 54 k-points, 432-point k-mesh for the density of states): 77 s on 16 vCPUs (AMD EPYC).", "Together these used 56 vCPU-minutes."]}}